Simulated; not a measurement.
{"material": "amorphous SiO₂/largely crystalline HfO₂ with an oxide layer of Gd, at 3.6×10¹⁴ cations/cm²", "family": "thinner and thicker dipole layers between amorphous silica and largely crystalline hafnia", "design": {"dopant": "Gd", "codopant": null, "share": 50, "cations": 4}, "added_cations_1e14_per_cm2": {"Gd": 3.63}, "method": "Learned potentials made this structure. NEP89 quenched the two films, and PET-MAD relaxed them, and then, with every mass set to 25 u, melted the middle of the stack at 5000 K, held it at 3200 K for 4.5 ps, cooled it to 1400 K in 9 ps and then to 100 K, and relaxed it. r²SCAN in VASP at 420 eV (PAW, Γ point, dipole correction) then relaxed it for up to 12 steps, towards 0.12 eV/Å. Atoms tagged 0 stayed where the potentials put them, and those tagged 2 moved as one body. A threshold shift is the vacuum step of a blank, which is the same stack with a layer of HfO₂, less this stack's. The learned potential is poor for open 4f shells, so it melted Y in place of Gd, and only the DFT relaxation tells the two apart. There Gd is trivalent, with its 4f electrons held in the core, so their levels are left out of the gap. Our DFT code has no PAW file of Eu, Gd or Yb with 4f in the core, so VASP calculated these cells. The undoped ones are our DFT code's. The blank's layer has as many cations as this one. What HSE06 adds to the blank is taken from a blank with eight. No cell was tested for whether bonds still join the silica to the hafnia.", "check_against_measurements": "At this dose the method failed its check. With La, Al and Y, mean shifts from the blank were 0.165 V off, where predicting no shift gives 0.166, though the three came out in the measured order. From the stack with no layer, which wasn't the check's zero, they were 0.05 V off. The measured values were interpolated or scaled from other doses, and the other elements and quantities are unchecked at this one. Measured with Gd alone, in other stacks: about −0.35 V from a cap of unknown dose, though +0.11 V without the gate's silicon overlayer (Caraveo-Frescas et al., Applied Physics Letters, 2012).", "limits": "There is no silicon channel, gate metal or fixed charge, and the layer was put at the interface by hand. The potentials have no explicit long-range electrostatics. PET-MAD's energies favour large dipoles more than r²SCAN's do, so it probably exaggerates differences between layers. The slab's free faces can set its gap. The melt's height is fixed by an assumed volume for each oxide, which the added thickness mostly repeats.", "note": "This is one small glass. Its step scatters from glass to glass by 0.6 to 1.2 V, depending on the layer, so only the mean of many is a prediction. A state's shares are of its weight inside VASP's PAW spheres, and another division would give other shares.", "zero_of_the_shifts": "The blank only adds HfO₂ to HfO₂, which should shift nothing, yet its vacuum step lies 0.21 ± 0.05 V from that of the stack with no layer, for an unknown cause. So the zero of these shifts is unsure by about that much, and those from the blank were mostly more negative than the measured ones.", "threshold_shift_of_all_cells_V": {"mean": -0.266, "standard_error": 0.08, "cells": 127, "mean_from_the_stack_with_no_layer": -0.051}, "r2SCAN": {"vacuum_step_hafnia_less_silica_eV": -0.503, "slab_gap_eV": 4.494, "highest_filled_state_shares": {"O": 0.94, "Si": 0.0, "Hf": 0.06, "Gd": 0.0}, "lowest_empty_state_shares": {"O": 0.28, "Si": 0.12, "Hf": 0.14, "Gd": 0.46}, "threshold_shift_V": -0.81, "largest_force_left_eV_per_angstrom": 0.095, "dopants": {"Gd": {"effective_coordination_number": 4.24, "oxygen_bond_angstrom": 2.216, "share_of_its_oxygens_on_Si": 0.81, "share_of_its_oxygens_on_Hf": 0.25}}, "Si_O_Si_bridges": 41, "oxygens_on_one_Si": 14, "O_O_bonds": 0}, "structure_from_the_learned_potentials": {"cell_angstrom": [10.5, 10.5, 28.0], "elements": "O Si O Si O O O Si Si Si Si O O O O O O O Si O O O O O O O O Si Si O O O Si Si Si Si O O O O O Si O Si Si O O Si O O O Si Si Si O O Si O O O O O O O O O O Si Si O O Si O O O O Hf O Hf O Hf O O O O O O O Hf O O O O Hf O Hf Hf Hf Hf Hf O O O O O O O O Hf Hf O O O O O O O O Hf Hf O O Hf O Hf O O Hf O Hf O Hf O O Hf O Hf O Hf Hf O Hf O O O O Gd O Gd O Gd O Gd O", "tags": "1110001101110111100011001101110100101100111100011110000000010000010000011221121111111212211212212211222212111121112221121222222221121121221211221111111111", "positions_angstrom": [[7.725, 6.298, 12.319], [2.018, 3.873, 14.275], [6.194, 2.766, 9.645], [8.991, 2.382, 6.53], [5.299, 9.043, 7.43], [9.316, 6.219, 5.444], [1.197, 8.598, 12.361], [8.127, 1.894, 12.038], [4.609, 7.704, 8.012], [2.615, 3.155, 11.408], [3.98, 1.673, 15.35], [1.807, 9.836, 10.004], [9.418, 9.768, 7.792], [9.405, 1.521, 12.885], [6.942, 5.781, 9.887], [4.072, 3.584, 11.84], [4.144, 5.448, 9.677], [3.86, 3.095, 8.318], [1.38, 1.75, 6.889], [6.755, 5.609, 5.437], [1.673, 3.435, 12.708], [4.69, 7.894, 9.632], [10.026, 8.776, 5.443], [5.055, 3.831, 6.178], [7.386, 6.052, 14.972], [8.201, 1.346, 10.491], [8.08, 2.36, 7.884], [3.81, 6.805, 10.556], [8.779, 5.05, 11.781], [9.429, 7.608, 14.106], [10.437, 7.407, 7.642], [7.965, 3.609, 11.8], [5.292, 5.45, 6.11], [2.692, 6.386, 6.461], [2.531, 0.701, 9.572], [8.342, 5.941, 9.07], [4.748, 6.679, 11.832], [9.384, 5.4, 10.282], [0.071, 2.704, 6.803], [8.96, 0.892, 5.826], [2.122, 4.012, 10.061], [1.277, 8.541, 10.794], [9.55, 5.149, 13.212], [6.054, 0.15, 13.626], [9.948, 10.167, 6.294], [8.339, 5.241, 7.629], [8.464, 3.611, 5.611], [7.284, 1.724, 9.17], [6.772, 10.116, 14.974], [10.298, 8.379, 10.086], [4.573, 0.74, 14.156], [4.161, 2.634, 6.796], [5.199, 0.071, 7.944], [8.218, 5.172, 6.01], [0.951, 0.298, 6.291], [2.693, 2.35, 6.124], [10.4, 7.28, 6.011], [2.547, 5.174, 7.554], [3.906, 0.121, 8.923], [6.78, 1.464, 12.861], [8.208, 7.57, 8.911], [5.4, 6.366, 7.477], [3.919, 6.022, 5.427], [6.625, 0.3, 8.652], [1.715, 1.569, 8.453], [2.604, 1.596, 10.911], [4.995, 1.237, 6.818], [9.597, 8.398, 8.642], [3.162, 4.442, 8.882], [3.12, 7.67, 7.355], [1.366, 6.71, 5.61], [8.51, 6.344, 13.898], [3.452, 3.086, 14.73], [1.911, 9.767, 22.568], [1.912, 6.269, 22.573], [2.273, 7.235, 10.465], [4.14, 4.557, 18.443], [1.91, 2.767, 22.569], [6.87, 9.619, 16.94], [0.243, 6.293, 18.941], [4.096, 1.044, 18.384], [2.93, 2.658, 18.62], [0.206, 2.747, 18.889], [8.004, 4.376, 16.902], [2.69, 4.508, 17.014], [4.316, 4.52, 20.559], [5.479, 6.296, 18.872], [9.566, 4.525, 20.558], [3.062, 8.018, 22.144], [5.513, 9.917, 18.629], [0.252, 7.863, 16.876], [9.57, 8.017, 20.56], [1.097, 9.73, 15.056], [3.059, 1.018, 22.142], [6.837, 1.02, 20.756], [1.55, 6.195, 17.343], [0.476, 9.767, 21.039], [5.727, 6.269, 21.044], [4.163, 8.008, 18.332], [9.353, 7.999, 18.396], [9.563, 1.024, 20.556], [1.591, 4.52, 20.754], [9.602, 9.771, 22.507], [9.6, 2.772, 22.509], [8.188, 2.76, 18.839], [9.604, 6.269, 22.515], [7.793, 1.111, 16.942], [5.513, 4.557, 16.977], [1.449, 9.618, 17.069], [9.309, 4.517, 18.474], [6.841, 4.52, 20.753], [2.982, 6.31, 18.748], [0.22, 4.575, 17.06], [5.528, 7.945, 16.859], [4.312, 1.019, 20.559], [7.163, 6.269, 22.572], [4.353, 9.77, 22.517], [0.155, 1.025, 16.91], [6.784, 2.864, 17.35], [8.308, 1.02, 22.141], [0.249, 9.713, 18.811], [4.353, 6.267, 22.512], [8.312, 8.018, 22.143], [1.596, 8.018, 20.753], [3.059, 4.517, 22.143], [7.16, 2.771, 22.57], [6.843, 8.018, 20.755], [5.723, 2.77, 21.043], [7.162, 9.768, 22.57], [9.259, 1.001, 18.452], [6.041, 9.483, 12.495], [5.724, 9.768, 21.044], [5.473, 2.738, 18.922], [8.23, 9.74, 18.588], [0.474, 2.77, 21.04], [8.204, 6.265, 18.565], [8.31, 4.52, 22.142], [1.588, 1.018, 20.752], [1.406, 2.867, 17.232], [0.476, 6.27, 21.043], [1.829, 5.464, 14.563], [6.854, 6.23, 16.976], [4.318, 8.025, 20.562], [4.35, 2.769, 22.511], [2.701, 7.911, 16.779], [2.981, 9.84, 18.443], [10.495, 1.02, 14.632], [5.135, 1.703, 16.555], [6.485, 7.87, 11.23], [8.045, 8.024, 16.794], [5.828, 4.275, 11.03], [0.982, 2.899, 15.13], [1.024, 7.658, 14.246], [2.804, 1.084, 16.407]]}, "structure_after_r2SCAN": {"cell_angstrom": [10.5, 10.5, 28.0], "elements": "O Si O Si O O O Si Si Si Si O O O O O O O Si O O O O O O O O Si Si O O O Si Si Si Si O O O O O Si O Si Si O O Si O O O Si Si Si O O Si O O O O O O O O O O Si Si O O Si O O O O Hf O Hf O Hf O O O O O O O Hf O O O O Hf O Hf Hf Hf Hf Hf O O O O O O O O Hf Hf O O O O O O O O Hf Hf O O Hf O Hf O O Hf O Hf O Hf O O Hf O Hf O Hf Hf O Hf O O O O Gd O Gd O Gd O Gd O", "tags": "1110001101110111100011001101110100101100111100011110000000010000010000011221121111111212211212212211222212111121112221121222222221121121221211221111111111", "positions_angstrom": [[7.936, 6.297, 12.163], [2.403, 3.941, 14.139], [6.297, 2.756, 9.741], [8.991, 2.382, 6.53], [5.299, 9.043, 7.43], [9.316, 6.219, 5.444], [1.304, 8.848, 12.27], [8.437, 1.92, 11.903], [4.609, 7.704, 8.012], [2.64, 3.086, 11.29], [4.445, 1.769, 15.086], [1.778, 9.751, 9.778], [9.418, 9.768, 7.792], [9.748, 1.55, 12.686], [6.962, 5.728, 9.868], [4.156, 3.379, 11.587], [4.138, 5.434, 9.694], [3.86, 3.095, 8.318], [1.38, 1.75, 6.889], [6.755, 5.609, 5.437], [1.854, 3.558, 12.627], [4.692, 7.881, 9.626], [10.026, 8.776, 5.443], [5.055, 3.831, 6.178], [7.683, 6.074, 14.748], [8.384, 1.322, 10.38], [8.08, 2.36, 7.884], [3.849, 6.783, 10.576], [9.031, 5.075, 11.66], [9.622, 7.778, 13.834], [10.437, 7.407, 7.642], [8.277, 3.621, 11.721], [5.292, 5.45, 6.11], [2.692, 6.386, 6.461], [2.501, 0.655, 9.534], [8.342, 5.941, 9.07], [4.84, 6.658, 11.818], [9.509, 5.432, 10.137], [0.071, 2.704, 6.803], [8.96, 0.892, 5.826], [2.086, 3.974, 10.005], [1.3, 8.557, 10.733], [9.882, 5.309, 13.023], [6.385, 0.187, 13.432], [9.948, 10.167, 6.294], [8.339, 5.241, 7.629], [8.464, 3.611, 5.611], [7.331, 1.706, 9.174], [7.136, 10.123, 14.74], [10.296, 8.33, 10.091], [4.904, 0.761, 13.906], [4.161, 2.634, 6.796], [5.199, 0.071, 7.944], [8.218, 5.172, 6.01], [0.951, 0.298, 6.291], [2.693, 2.35, 6.124], [10.4, 7.28, 6.011], [2.547, 5.174, 7.554], [3.906, 0.121, 8.923], [7.096, 1.547, 12.758], [8.208, 7.57, 8.911], [5.4, 6.366, 7.477], [3.919, 6.022, 5.427], [6.625, 0.3, 8.652], [1.715, 1.569, 8.453], [2.475, 1.503, 10.91], [4.995, 1.237, 6.818], [9.597, 8.398, 8.642], [3.162, 4.442, 8.882], [3.12, 7.67, 7.355], [1.366, 6.71, 5.61], [8.771, 6.463, 13.683], [3.884, 3.163, 14.429], [2.568, 9.779, 22.216], [2.569, 6.281, 22.22], [2.306, 7.224, 10.535], [4.755, 4.543, 18.122], [2.566, 2.779, 22.216], [7.465, 9.608, 16.67], [0.894, 6.335, 18.589], [4.738, 1.081, 18.085], [3.561, 2.664, 18.375], [0.798, 2.748, 18.605], [8.602, 4.43, 16.59], [3.294, 4.457, 16.728], [4.973, 4.532, 20.206], [6.111, 6.294, 18.546], [10.222, 4.537, 20.205], [3.718, 8.03, 21.791], [6.159, 9.975, 18.31], [0.831, 7.836, 16.487], [10.226, 8.029, 20.207], [1.618, 9.78, 14.828], [3.715, 1.03, 21.788], [7.493, 1.032, 20.403], [2.18, 6.17, 16.979], [1.132, 9.779, 20.686], [6.383, 6.281, 20.69], [4.737, 8.025, 18.025], [9.987, 7.989, 18.067], [10.219, 1.036, 20.204], [2.248, 4.532, 20.402], [10.259, 9.783, 22.154], [10.257, 2.784, 22.156], [8.796, 2.775, 18.469], [10.26, 6.281, 22.162], [8.407, 1.118, 16.572], [6.111, 4.559, 16.668], [2.068, 9.635, 16.796], [9.91, 4.536, 18.158], [7.497, 4.533, 20.4], [3.63, 6.299, 18.373], [0.838, 4.565, 16.804], [6.117, 7.976, 16.602], [4.969, 1.031, 20.206], [7.82, 6.281, 22.219], [5.01, 9.782, 22.164], [0.754, 1.022, 16.686], [7.402, 2.888, 16.985], [8.964, 1.032, 21.788], [0.893, 9.66, 18.488], [5.01, 6.279, 22.159], [8.969, 8.03, 21.79], [2.252, 8.031, 20.4], [3.715, 4.529, 21.79], [7.816, 2.783, 22.217], [7.5, 8.03, 20.402], [6.379, 2.782, 20.69], [7.818, 9.78, 22.217], [9.838, 1.019, 18.144], [6.315, 9.568, 12.27], [6.38, 9.78, 20.691], [6.125, 2.734, 18.576], [8.87, 9.748, 18.253], [1.13, 2.782, 20.687], [8.835, 6.278, 18.297], [8.967, 4.532, 21.79], [2.244, 1.03, 20.399], [2.009, 2.846, 17.02], [1.132, 6.282, 20.69], [2.232, 5.526, 14.501], [7.412, 6.25, 16.782], [4.975, 8.037, 20.209], [5.006, 2.781, 22.158], [3.284, 7.948, 16.509], [3.629, 9.877, 18.118], [10.928, 1.033, 14.41], [5.67, 1.828, 16.205], [6.608, 7.853, 11.105], [8.627, 8.006, 16.513], [5.974, 4.246, 11.199], [1.459, 2.89, 14.983], [1.25, 7.707, 14.099], [3.336, 1.151, 16.173]]}, "run_times": ["melt and quench of 2 cells with the learned potential PET-MAD, 64 runs (154 atoms): 1,945 to 4,539 s each on 4 vCPUs (AMD EPYC, Intel Xeon).", "r²SCAN relaxation in VASP, 128 runs (154 atoms): 628 to 22,147 s each on 16 vCPUs (AMD EPYC, Intel Xeon).", "HSE06 single point in VASP, 4 runs (154 atoms): 990 to 1,889 s each on 16 vCPUs (AMD EPYC)."]}